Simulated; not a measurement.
{"formula": "LaSnS3", "space_group": "Pnma", "property": "plasma frequency and Fermi velocity", "method": {"name": "r²SCAN", "program": "The DFT code and BoltzTraP2 26.3.1", "known_error": "In our tests on 28 metals, its plasma frequencies missed the measured ones by 13% in the median and were mostly too high, most of all in the magnets Fe and FeSn, at 1.7 and 2.6 times the measured."}, "notes": ["BoltzTraP2 interpolated the bands from 572 irreducible k-points. The sums over the Fermi surface are at 300 K, without spin–orbit coupling. The plasma frequency is Drude's, unscreened. All electrons are taken to have one mean free path λ, which isn't calculated. Correlations that make electrons heavier are left out."], "structure": {"cell": {"a": 7.903, "b": 4.172, "c": 13.809}, "sites": [["La", "4c", 0.0955, 0.25, 0.1672], ["Sn", "4c", 0.3428, 0.25, 0.938], ["S", "4c", 0.1786, 0.25, 0.781], ["S", "4c", 0.3495, 0.25, 0.51], ["S", "4c", 0.473, 0.25, 0.1236]], "relaxed_in": "r²SCAN", "starting_structure": "a calculated one from the Alexandria database"}, "values": {"plasma_frequency_eV": 2.08, "rms_fermi_velocity_1e5_m_per_s": 3.41, "resistivity_times_mean_free_path_1e-16_ohm_m2": 41.9, "lowest_plasma_frequency_eV": 1.58, "highest_plasma_frequency_eV": 2.33, "resistivity_times_mean_free_path_along_best_axis_1e-16_ohm_m2": 33.7, "resistivity_times_mean_free_path_along_worst_axis_1e-16_ohm_m2": 78.5}, "ground_state": {"method": "r²SCAN", "program": "dft", "energy_above_hull_meV_per_atom": 92, "magnetic_order": "none"}, "notes_on_the_results": {"notes": ["The plasma frequency is 2.33 eV along b, 2.26 along a and 1.58 along c, with a root mean square of 2.08. On their own k-mesh, these sums have 0.33 states per eV and atom at the Fermi level.", "The resistivity times λ is 33.7 × 10⁻¹⁶ Ω m² along b, 34.2 along a and 78.5 along c, with a harmonic mean of 41.9."]}, "run_times": {"this_property": ["r²SCAN single point with band energies, 7 runs (20 atoms, 112 k-points): from 9 s (bands at 42 k-points) to 1.7 min (bands at 572 k-points) on 16 vCPUs, summing to 5.2 min.", "BoltzTraP2, band interpolation and Boltzmann transport, 4 runs (20 atoms, 4 bands): from 2 s (42 irreducible k-points) to 4 s (572 irreducible k-points) on 4 vCPUs (AMD EPYC), summing to 11 s.", "Together these used 84 vCPU-minutes."]}}